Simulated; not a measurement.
{"series": "Exchange of X in Ti(OMe)3X with H2, in the gas", "what_changes": "the ligand X", "about": "These values are gathered from the members' own records, and the series may have further members that aren't given here. A pair of members is compared in the methods that have both. The methods disagree on it if two put it in opposite orders, each by more than any stated margin, and it's otherwise too close to tell if one is within that margin. Signs are counted likewise. A percentage is null where the mean size is within the margin. Agreement between methods doesn't show that they're right.", "quantities": [{"quantity": "the reaction's enthalpy at 298 K, in kJ/mol", "methods_and_checks": ["Single points, in Gaussian bases, on PBE0-D3(BJ) structures, with shared vibrational and spin–orbit terms. CCSD(T) is in a triple-zeta basis, with MP2's correction to quadruple zeta. A member may never have been made. The check that follows covers only the members that are marked as within it. On 30 measured exchange enthalpies (nearly all the mean, per ligand, of replacing all of a centre's halides, methyls or hydrides with HF or water), ωB97M-V is off by a mean of 5 kJ/mol (11%), and passes the marks that were set beforehand."], "members": [{"member": "TiCp(OMe)3 (X = Cp)", "ωB97M-V": 127.9, "PBE0-D3(BJ)": 133.4, "r²SCAN-D4": 147.3, "ωB97M(2)": 144.9, "CCSD(T)": 142.8}, {"member": "Ti(C5Me5)(OMe)3 (X = C5Me5, pentamethylcyclopentadienyl)", "ωB97M-V": 139.6, "PBE0-D3(BJ)": 141.3, "r²SCAN-D4": 152.4, "ωB97M(2)": 157.7, "CCSD(T)": 157.6}, {"member": "Ti(OMe)4 (X = OMe, methoxo)", "ωB97M-V": 129.2, "PBE0-D3(BJ)": 132.7, "r²SCAN-D4": 150.2, "ωB97M(2)": 136.7, "CCSD(T)": 137.7}], "agreement": {"margin": 4.0, "all methods": {"on_each_member's_sign": {"agree": 3, "disagree": 0}, "on_each_pair's_order": {"agree": 1, "disagree": 0, "too_close_to_tell": 2}}, "PBE0-D3(BJ) against ωB97M-V": {"on_each_member's_sign": {"agree": 3, "disagree": 0}, "on_each_pair's_order": {"agree": 2, "disagree": 0, "too_close_to_tell": 1}, "mean_difference": 3.57, "mean_absolute_difference_as_percent_of_the_mean_size": 2.7, "mean_absolute_difference_in_changes_between_members_as_percent_of_their_mean_size": 32.5}, "r²SCAN-D4 against ωB97M-V": {"on_each_member's_sign": {"agree": 3, "disagree": 0}, "on_each_pair's_order": {"agree": 1, "disagree": 0, "too_close_to_tell": 2}, "mean_difference": 17.7, "mean_absolute_difference_as_percent_of_the_mean_size": 13.4, "mean_absolute_difference_in_changes_between_members_as_percent_of_their_mean_size": 70.1}, "ωB97M(2) against ωB97M-V": {"on_each_member's_sign": {"agree": 3, "disagree": 0}, "on_each_pair's_order": {"agree": 2, "disagree": 0, "too_close_to_tell": 1}, "mean_difference": 14.2, "mean_absolute_difference_as_percent_of_the_mean_size": 10.7, "mean_absolute_difference_in_changes_between_members_as_percent_of_their_mean_size": 90.6}, "CCSD(T) against ωB97M-V": {"on_each_member's_sign": {"agree": 3, "disagree": 0}, "on_each_pair's_order": {"agree": 2, "disagree": 0, "too_close_to_tell": 1}, "mean_difference": 13.8, "mean_absolute_difference_as_percent_of_the_mean_size": 10.4, "mean_absolute_difference_in_changes_between_members_as_percent_of_their_mean_size": 81.2}}}, {"quantity": "the saddle point's enthalpy over the separate reactants at 298 K, in kJ/mol", "methods_and_checks": ["Single points, in Gaussian bases, on PBE0-D3(BJ) structures, with shared vibrational and spin–orbit terms. CCSD(T) is in a triple-zeta basis, with MP2's correction to quadruple zeta. A member may never have been made. The check that follows covers only the members that are marked as within it. A check on 9 measured activation energies (of β-hydride elimination from alkyls of B, Al and Ga, and of the decay of SiH4, Si2H6 and GeH4) missed its marks, as only 5 gave a saddle in PBE0. With ωB97M-V added for such saddles, 9 of the same cases give one, and ωB97M-V is off by a mean of 10 kJ/mol (6.3%), and most on Si2H6, whose saddle lies under its products. Its changes between like molecules are 83% off, and too few are clear for a verdict. Any complex of the two reactants isn't calculated here. Where a Lewis acid meets a base such as NH3 or H2O, the barrier from their complex can be higher by 100 kJ/mol or more."], "members": [{"member": "TiCp(OMe)3 (X = Cp)", "ωB97M-V": 202.6, "PBE0-D3(BJ)": 183.9, "r²SCAN-D4": 184.2, "ωB97M(2)": 207.9, "CCSD(T)": 207.5}, {"member": "Ti(C5Me5)(OMe)3 (X = C5Me5, pentamethylcyclopentadienyl)", "ωB97M-V": 218.2, "PBE0-D3(BJ)": 211.0, "r²SCAN-D4": 206.3, "ωB97M(2)": 223.0, "CCSD(T)": 222.6}, {"member": "Ti(OMe)4 (X = OMe, methoxo)", "ωB97M-V": 138.7, "PBE0-D3(BJ)": 128.3, "r²SCAN-D4": 126.8, "ωB97M(2)": 137.7, "CCSD(T)": 138.3}], "agreement": {"margin": 4.0, "all methods": {"on_each_member's_sign": {"agree": 3, "disagree": 0}, "on_each_pair's_order": {"agree": 3, "disagree": 0}}, "PBE0-D3(BJ) against ωB97M-V": {"on_each_member's_sign": {"agree": 3, "disagree": 0}, "on_each_pair's_order": {"agree": 3, "disagree": 0}, "mean_difference": -12.1, "mean_absolute_difference_as_percent_of_the_mean_size": 6.5, "mean_absolute_difference_in_changes_between_members_as_percent_of_their_mean_size": 14.5}, "r²SCAN-D4 against ωB97M-V": {"on_each_member's_sign": {"agree": 3, "disagree": 0}, "on_each_pair's_order": {"agree": 3, "disagree": 0}, "mean_difference": -14.1, "mean_absolute_difference_as_percent_of_the_mean_size": 7.5, "mean_absolute_difference_in_changes_between_members_as_percent_of_their_mean_size": 8.2}, "ωB97M(2) against ωB97M-V": {"on_each_member's_sign": {"agree": 3, "disagree": 0}, "on_each_pair's_order": {"agree": 3, "disagree": 0}, "mean_difference": 3.03, "mean_absolute_difference_as_percent_of_the_mean_size": 2.0, "mean_absolute_difference_in_changes_between_members_as_percent_of_their_mean_size": 7.9}, "CCSD(T) against ωB97M-V": {"on_each_member's_sign": {"agree": 3, "disagree": 0}, "on_each_pair's_order": {"agree": 3, "disagree": 0}, "mean_difference": 2.97, "mean_absolute_difference_as_percent_of_the_mean_size": 1.7, "mean_absolute_difference_in_changes_between_members_as_percent_of_their_mean_size": 6.7}}}]}